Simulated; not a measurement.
{"formula": "BaMgO2", "space_group": "P3_121", "property": "lattice thermal conductivity", "of": {"temperature_K": 600}, "method": {"name": "the phonons' Boltzmann equation with three-phonon, four-phonon and isotope scattering, and wave-like tunnelling between branches, on forces from r²SCAN", "program": "The DFT code, phono3py 4.13 and FourPhonon 1.3, with our own scripts for the force constants", "known_error": "In our test of r²SCAN near 300 K on 7 crystals with such strongly damped phonons, it was typically a factor of 1.4 from the measured value, and mostly too low."}, "notes": ["The crystal is taken as perfectly ordered, and any mixing of its elements on one kind of site, as in a solid solution, would usually lower the conductivity, and greatly if their masses differ widely.", "The conductivity is a mean over directions, for the perfect lattice as it is at 0 K, whether or not that survives to this temperature.", "The force constants were fitted to the forces in 118 randomly displaced supercells, with Born charges found by perturbation theory with r²SCAN.", "The strongest bonds set the cubic forces' share, which says little of a loosely held atom.", "The carriers' medians are weighted by the heat that each mode carries, and that of the free path needn't be the product of the other two. These medians follow whichever modes still carry the heat, so more scattering can raise them.", "Branches are counted from the lowest at each wavevector.", "The phonons' mesh has 729 wavevectors, and a listed mode's share of the heat is that of all its equivalent wavevectors together. The modes nearest Γ also stand for the longer waves that the mesh misses, so their shares, and those of the lowest frequencies, depend on the mesh.", "Tunnelling between branches is in the conductivity, and is left out of the shares of the heat and of the medians.", "Wavevectors q are in the reciprocal axes of the conventional cell.", "The remaining notes are on the crystal's structure and ground state.", "The gap in r²SCAN is typically 20 to 30% too narrow, by our tests."], "caution": "Some of these results are doubtful; see the notes after them.", "values": {"conductivity_W_per_m_K": 2.3, "conductivity_by_axis_W_per_m_K": {"a": 2.3, "b": 2.3, "c": 2.4}, "isotopically_pure_conductivity_W_per_m_K": 2.3, "conductivity_in_100_nm_grains_W_per_m_K": 1.9, "conductivity_by_axis_within_one_100_nm_grain_W_per_m_K": {"a": 1.8, "b": 1.8, "c": 1.9}, "frequency_below_which_heat_is_carried_in_100_nm_grains_cm-1": {"50%": 51, "90%": 356}, "percent_of_heat_by_the_lowest_three_branches_in_100_nm_grains": 71, "lattice_thermal_diffusivity_mm2_per_s": 1.0, "isochoric_heat_capacity_MJ_per_m3_K": 2.31, "heat_carriers": {"median_free_path_nm": 29, "median_speed_km_per_s": 2.7, "median_lifetime_ps": 10, "percent_of_heat_capacity_that_carries_half_the_heat": 0.46}, "frequency_below_which_heat_is_carried_cm-1": {"50%": 46, "90%": 309}, "percent_of_heat_by_frequency_cm-1": {"0 to 50": 61, "50 to 100": 21, "100 to 150": 2, "150 to 200": 2, "200 to 250": 3, "250 to 300": 2, "300 to 350": 3, "350 to 400": 3, "over 400": 4}, "percent_of_heat_by_branch": {"1": 25, "2": 26, "3": 28, "4": 1, "5": 1, "6": 0, "7 to 36": 19}, "modes_that_carry_the_most_heat": [{"branch": 3, "at": "q = (1/9, 0, 0)", "equivalent_wavevectors": 6, "frequency_cm-1": 39, "speed_km_per_s": 5.1, "lifetime_ps": 19, "percent_of_heat": 9.4}, {"branch": 1, "at": "q = (1/9, 0, 0)", "equivalent_wavevectors": 6, "frequency_cm-1": 22, "speed_km_per_s": 2.9, "lifetime_ps": 30, "percent_of_heat": 4.8}, {"branch": 3, "at": "q = (1/9, 0, 1/9)", "equivalent_wavevectors": 6, "frequency_cm-1": 48, "speed_km_per_s": 5.0, "lifetime_ps": 10, "percent_of_heat": 3.8}, {"branch": 3, "at": "q = (0, 1/9, 1/9)", "equivalent_wavevectors": 6, "frequency_cm-1": 49, "speed_km_per_s": 4.8, "lifetime_ps": 10, "percent_of_heat": 3.6}, {"branch": 2, "at": "q = (1/9, 0, 0)", "equivalent_wavevectors": 6, "frequency_cm-1": 22, "speed_km_per_s": 2.9, "lifetime_ps": 21, "percent_of_heat": 3.4}, {"branch": 3, "at": "q = (0, 0, 1/9)", "equivalent_wavevectors": 2, "frequency_cm-1": 29, "speed_km_per_s": 5.2, "lifetime_ps": 24, "percent_of_heat": 3.1}, {"branch": 2, "at": "q = (0, 1/9, 1/9)", "equivalent_wavevectors": 6, "frequency_cm-1": 26, "speed_km_per_s": 2.8, "lifetime_ps": 26, "percent_of_heat": 3.0}, {"branch": 2, "at": "q = (1/9, 0, 1/9)", "equivalent_wavevectors": 6, "frequency_cm-1": 27, "speed_km_per_s": 2.9, "lifetime_ps": 20, "percent_of_heat": 2.5}], "heat_capacity_weighted_anharmonic_linewidth_percent_of_frequency": 5.1, "cubic_forces_at_classical_thermal_displacements_percent_of_harmonic": 24, "four_phonon_percent_of_heat_carrying_phonons_scattering": 12, "tunnelling_percent_of_conductivity": 25}, "structure": {"cell": {"a": 5.901, "c": 6.753}, "sites": [["Ba", "3a", 0.3453, 0, "1/3"], ["Mg", "3b", 0.4248, 0, "5/6"], ["O", "6c", 0.1308, 0.702, 0.9599]], "relaxed_in": "r²SCAN", "starting_structure": "a calculated one from the Materials Project"}, "ground_state": {"method": "r²SCAN", "program": "dft", "energy_above_hull_meV_per_atom": 55, "magnetic_order": "none"}, "notes_on_the_results": {"notes": ["The conductivity would be 11% higher without four-phonon scattering, and unchanged in the relaxation-time approximation.", "Our own correction for the longest sound waves, which phono3py's mesh samples poorly, gives 13% of the conductivity.", "The grains' walls are taken to scatter every phonon. The conductivity in grains includes 0.59 W/(m K) of tunnelling, which was calculated again with the walls' scattering added to the modes' widths. The values by axis within one grain include tunnelling.", "Tunnelling isn't calculated again for the mean values without four-phonon scattering and with one isotope of each element, but is held at 0.59 W/(m K).", "By the fitted force constants, the lowest optical mode at Γ is 85 cm⁻¹, moving the atoms mostly along c, with 85% of its kinetic energy on Ba and 12% on O; and the lowest mode of the waves that double the cell, at M, is 56 cm⁻¹, moving the atoms mostly perpendicular to c, with 89% of its kinetic energy on Ba. A mode can be low because its atoms are heavy, so these shares needn't show which atom is held most loosely.", "At 600 K its phonons are strongly damped. Heat then also shifts their frequencies, which is left out, and can change the value by a third or more.", "A separate calculation of its harmonic spectrum, by frozen waves, found no imaginary mode at its own wavevectors."]}, "run_times": {"this_property": ["Drawing of randomly displaced supercells: 2 s on 4 vCPUs (AMD EPYC).", "r²SCAN single point, 82 runs: from 12 s (36 atoms, 6 k-points) to 28 s (60 atoms, 4 k-points) on 4 vCPUs (AMD EPYC), summing to 27 min.", "r²SCAN single point, 40 runs: from 7 s (48 atoms, 2×2×2 k-mesh) to 14 s (60 atoms, 9 k-points) on 16 vCPUs (AMD EPYC), summing to 6.6 min.", "r²SCAN DFPT permittivity and Born charges with their ground state (12 atoms, 4×4×4 k-mesh, further k-points of its own for the field's response): 7 s on 16 vCPUs (AMD EPYC).", "phono3py and FourPhonon, phonon Boltzmann transport with three-phonon scattering and randomly sampled four-phonon processes, after a fit of force constants to given forces (12 atoms, 729 three-phonon q-points): 3.8 min on 16 vCPUs (Intel Xeon).", "Together these used 4.6 vCPU-hours."]}}